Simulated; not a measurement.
{"formula": "Ba2LuRuO6", "space_group": "Fm-3m", "property": "Mössbauer parameters", "of": {"nucleus": "99Ru"}, "method": {"name": "r²SCAN", "program": "dft", "known_error": "In our tests its isomer shifts missed 11 measured ones by 0.06 mm/s on average, of a range of 1.9."}, "notes": ["The parameters are for atoms at rest. Velocities are for the γ ray of 89.4 keV. The coupling is eQVzz, for the excited level's tabulated quadrupole moment Q of +231 mb (Stone, IAEA, INDC(NDS)-0833, 2021).", "The hyperfine field rests on the calculated magnetic order, leaves out its orbital and dipolar parts, which can be as large, and isn't given as a value. In our tests on two oxides, with parallel spins, it was 0.9 and 2.9 times the measured one.", "The isomer shift is against Ru metal, from the density at the nucleus by a straight line that is fitted to the measured shifts of 11 sites. Four of those are complex ions, which we calculated in salts of our own choice. We haven't compared this nucleus's calculated couplings with measured ones.", "Spin–orbit coupling is left out, which can move the gradients at and beside Lu. In our tests it moved some heavy elements' by next to nothing, and Bi's in Bi₂Se₃ by over half.", "The gradients are those of the magnetic state, whose order, uneven filling of the orbitals or slight distortion can give a site a gradient or an asymmetry that the structure's symmetry forbids.", "The gradient at Ru depends on how its open d shell is filled, which spin–orbit coupling, left out here, can change. In our tests on four salts of Fe with nearly degenerate d orbitals, the splittings were mostly 1.6 to 3 times too large.", "The remaining notes are on the crystal's structure and ground state.", "r²SCAN can choose the wrong magnetic order, or give one to a crystal that really has none."], "caution": "The crystal's structure or ground state is in some doubt; see the notes after the results.", "values": {"sites": {"Ru": {"isomer_shift_mm_per_s": 0.06, "quadrupole_coupling_mm_per_s": 0.0, "Vzz_1e21_V_per_m2": 0.006, "asymmetry": 0, "Vzz_axis": "along ⟨100⟩ (towards a neighbouring O)", "contact_hyperfine_field_T": null}}}, "structure": {"cell": {"a": 8.281}, "sites": [["Ba", "8c", 0.25, 0.25, 0.25], ["Lu", "4a", 0, 0, 0], ["Ru", "4b", 0.5, 0.5, 0.5], ["O", "24e", 0.2633, 0, 0]], "relaxed_in": "r²SCAN", "starting_structure": "a measured one from the Crystallography Open Database"}, "ground_state": {"method": "r²SCAN", "program": "dft", "energy_above_hull_meV_per_atom": 0, "magnetic_order": "antiferromagnetic"}, "notes_on_the_results": {"notes": ["At Ru the calculation gives a contact hyperfine field of size 49.0 T.", "By Löwdin's projections, Ru's d orbitals hold 5.95 electrons, and dxy + dx²−y² − (dxz + dyz)/2 − dz² is 0.00, with z along the axis of Vzz. These counts move charge from anions to cations, so they compare only between sites with like neighbours, and to about 0.03 electron. A positive imbalance makes Vzz more positive, but uneven p orbitals, which aren't counted, often outweigh it.", "The structure's symmetry would allow no gradient at Ru, but the magnetic order, or a distortion too slight to be shown, breaks that symmetry.", "The remaining notes are on the crystal's structure and ground state.", "Without a U, the gap in r²SCAN of a compound with moments on an open d shell can be several times too narrow.", "The ground state leaves out spin–orbit coupling, which is strong on Ru, and can change or remove the moments, and with them the order and any gap."]}, "run_times": {"this_property": ["r²SCAN single point with electric field gradients (20 atoms, 150 k-points, spin-polarised): 18 s on 16 vCPUs (AMD EPYC).", "r²SCAN single point (20 atoms, 150 k-points, spin-polarised): 23 s on 16 vCPUs (AMD EPYC).", "Together these used 11 vCPU-minutes."]}}